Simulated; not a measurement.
{"formula": "Sc3ZnN", "space_group": "Cmmm", "property": "optical response and colour of a metal", "method": {"name": "r²SCAN", "program": "dft", "known_error": "In our tests on 21 metals, its reflectance near 633 nm missed the measured one by 4 percentage points in the median, but by 19 to 28 in copper, TiN and AuAl₂, and in an earlier test by 38 in VN."}, "notes": ["The spectrum is that of independent particles, without local fields or spin–orbit coupling. The free electrons' damping isn't calculated, but taken as 0.1 eV. The transitions between bands are smeared by 0.1 eV, and their lifetimes, which would smooth peaks and dips, are left out.", "A reflectance is a flat surface's at normal incidence, and the colour is that of its mirror reflection in daylight. They and ε are means over polarisations. The film is free-standing and has that mean ε, and the sunlight is AM1.5G. The sphere is far smaller than the wavelength, and a value for a range is a mean over photon energy. The dip is the lowest clear local minimum from 390 to 750 nm, and its place is only rough.", "The lowest plasmon is taken as the first energy at which ε₁ rises through zero with an ε₂ under 2, or under 5 if that zero is sharp. The strongest peak of energy loss can lie far higher. Over 8 eV ε₁ often grazes zero, so the plasmon can be many eV wide, and another zero could have counted. Its energy hasn't been tested against measurement."], "caution": "The crystal's structure or ground state is in some doubt; see the notes after the results.", "structure": {"cell": {"a": 6.214, "b": 12.462, "c": 4.389}, "sites": [["Sc", "4e", 0.25, 0.25, 0], ["Sc", "4g", 0.2463, 0, 0], ["Sc", "4j", 0, 0.1366, 0.5], ["Zn", "4j", 0, 0.3784, 0.5], ["N", "4i", 0, 0.1291, 0]], "relaxed_in": "r²SCAN", "starting_structure": "a calculated one from the Alexandria database"}, "values": {"unscreened_plasma_energy_of_free_electrons_eV": 1.06, "least_unscreened_plasma_energy_over_polarisations_eV": 0.86, "polarisation_of_plasmon_and_onset": "along b", "lowest_plasmon_eV": 13.2, "interband_onset_eV": null, "reflectance_percent": {"450 nm": 47, "550 nm": 47, "633 nm": 45, "650 nm": 44}, "permittivity_at_633_nm": {"ε1": 6.8, "ε2": 16}, "dip_in_reflectance": {"wavelength_nm": 700, "reflectance_percent": 43}, "interband_ε2": {"0.5 eV": 37, "0.75 eV": 31, "1 eV": 23, "1.25 eV": 19, "1.5 eV": 16, "2 eV": 16, "3 eV": 9.0, "5 eV": 9.8}, "colour_CIELAB": {"L*": 74, "a*": -3, "b*": 1, "C*": 3}, "sunlight_absorbed_by_an_opaque_piece_percent": 53, "daylight_through_a_10_nm_film_percent": 28, "width_of_hyperbolic_range_eV": 0.0, "absorption_of_a_small_sphere_in_water_um2_per_um3": {"400 to 700 nm": 18, "700 to 1350 nm": 6.2}, "mean_interband_ε2_from_800_to_2500_nm": 24}, "ground_state": {"method": "r²SCAN", "program": "dft", "energy_above_hull_meV_per_atom": 78, "magnetic_order": "none"}, "notes_on_the_results": {"notes": ["The free electrons' plasma energy is 1.06 eV (0.9 along a, 1.2 along b and 1.1 along c). The plasmon is given for light polarised along b, where the crystal conducts best. That polarisation's ε₁ first rises through zero at 1.62 eV, but with an ε₂ of 14 that is too damped to count as a plasmon. The lowest zero that is sharp, or has little loss, is the plasmon at 13.20 eV.", "Up to 8 eV, the mean ε₂ of the transitions between bands has a local peak of 9.7 at 5.1 eV. For light polarised along b, the ε₂ of the transitions between bands is already over 1 at 0.3 eV, the lowest energy that is looked at, so no onset is given. A clear window, in which it stays under 1 just above the plasmon, is looked for only where the plasmon lies under 5 eV.", "At 633 nm, depending on the polarisation, it reflects 49% along a, 42% along b and 43% along c, a contrast of 7 points.", "The absorption of a small sphere of it in water has no strong, clear peak between 0.5 and 5 eV, but rises to 43 μm² per μm³ by 5 eV. The sphere's plasmon needs ε₁ near −3.5 and a small ε₂.", "From 2.92 eV to 3.38 eV, ε₁ is negative for one polarisation and positive for another, and that is the widest of several such stretches. But to count as hyperbolic it has to be larger in size than ε₂ in both, and no such range is 0.05 eV wide. Within that stretch it comes nearest at 3.14 eV, where ε is 0.54 + 7.8i along a, −1.8 + 8.2i along b and 2.0 + 9.1i along c.", "The remaining notes are on the crystal's structure and ground state.", "The crystal lies 78 meV per atom above another structure of this formula, one from OQMD in space group R-3c."]}, "run_times": {"this_property": ["r²SCAN single point with independent-particle optics (10 atoms, 360 k-points, 180-point k-mesh for the optics, 132 bands, k·p interpolation between the k-points): 76 s on 4 vCPUs (AMD EPYC)."]}}